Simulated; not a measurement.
{"formula": "LiBa4Ta3O12", "space_group": "P6_3mc", "property": "the electronic and static permittivities, Born charges and optical vibrations at Γ", "method": {"name": "the dielectric response, starting from the crystal as relaxed in PBE", "program": "our DFT code", "run_in": "PBE", "as_run": ["Our DFT code calculated the response to a field and the vibrations at Γ by perturbation theory in PBE, for the relaxed crystal."], "by_quantity": ["birefringence: PBE, of the electrons alone, at long wavelengths; in size", "refractive index: PBE, of the electrons alone, at long wavelengths"], "in_general": "Perturbation theory gives the electronic permittivity and, except in most magnets, the Born charges. Where it can't take the ground state's functional, another stands in. Harmonic vibrations give the ions' part. Against measurements, r²SCAN's electronic permittivity was typically 5% off (HSE06's 2%), at worst 31% high or 66% low, and the top frequency 3%. Across 120 crystals, r²SCAN's static permittivity was typically 4% off below 20, and 21% above. Our DFT code gives the electrons' response and force constants. A repeat uses VASP. Our own scripts take slopes where runs give only forces or Berry phases, impose symmetry and sum rules, find the modes, and apply Gonze and Lee's formulas."}, "notes": ["Our DFT code calculated the response to a field and the vibrations at Γ by perturbation theory in PBE, for the relaxed crystal."], "values": {"electronic_permittivity": 4.64, "static_permittivity": 49.2, "refractive_index": 2.155, "birefringence": 0.07, "lowest_optical_vibration_at_Γ_in_cm⁻¹": 32, "highest_vibration_at_Γ_without_the_longitudinal_shift_in_cm⁻¹": 814, "highest_vibration_at_Γ_with_the_longitudinal_shift_in_cm⁻¹": 814}, "structure": {"cell": {"a": 5.839, "c": 19.293}, "sites": [["Li", "2a", 0, 0, 0.0245], ["Ba", "2a", 0, 0, 0.1867], ["Ba", "2b", "1/3", "2/3", 0.0437], ["Ba", "2b", "1/3", "2/3", 0.4413], ["Ba", "2b", "1/3", "2/3", 0.8202], ["Ta", "2a", 0, 0, 0.3799], ["Ta", "2b", "1/3", "2/3", 0.25], ["Ta", "2b", "1/3", "2/3", 0.6235], ["O", "6c", 0.1693, 0.8307, 0.3108], ["O", "6c", 0.1734, 0.8266, 0.5718], ["O", "6c", 0.1592, 0.8408, 0.9318], ["O", "6c", 0.4988, 0.5012, 0.1931]], "relaxed_in": "PBE", "starting_structure": "a measured one from the Crystallography Open Database"}, "notes_on_the_results": {"notes": ["Electronic permittivity ε∞, with the ions held: 4.74 in the plane of a and b and 4.44 along c, with a mean of 4.64. Well below the gap and above the vibrations, the mean gives a refractive index of 2.155, and the birefringence is 0.070, with the lower index for a field along c.", "Born charges in e, as means over directions, with their range over an element's sites: Li +1.29, Ba +2.71 to +3.10, Ta +6.14 to +7.19, O −2.90 to −2.43.", "Static permittivity, with the ions free and the cell held: 58.3 in the plane of a and b and 31.1 along c, with a mean of 49.2. Of the 44.6 that the ions add to the mean, 12.4 comes from the vibration at 166 cm⁻¹ (kinetic energy 66% O and 30% Ta), 11.2 from that at 115 cm⁻¹ (65% Ba and 26% O) and 7.52 from that at 73 cm⁻¹ (72% Ba, 14% O and 13% Ta). The lowest vibration that adds 0.1 or more is at 71 cm⁻¹ (63% Ba and 29% Ta), and adds 0.86. The polar vibrations' mean frequency, weighted by what each adds and taken over inverse squares, is 110 cm⁻¹.", "Optical vibrations at Γ, without the longitudinal shift, run from 32 to 814 cm⁻¹, and number 117. The lowest one's kinetic energy is 49% Ta, 33% Ba and 17% O, and the highest one's 98% O. With the field that a long polar wave brings, the polar vibrations reach 812 cm⁻¹ at most, so the highest frequency is still the 814 of one that isn't polar."]}, "run_times": {"this_calculation": ["Our DFT code, PBE DFPT Γ-point phonons, permittivity and Born charges with their ground state (40 atoms, 32 k-points, 72-point k-mesh for the field's response in a reduced basis): 32 min on 16 vCPUs (AMD EPYC)."]}}